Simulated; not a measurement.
{"formula": "BaLaIr", "space_group": "P-3m1", "property": "orbital make-up of the electronic states", "method": {"name": "r²SCAN+rVV10, with Löwdin's projections of the states", "program": "our DFT code", "known_error": "In our tests on 61 crystals, our DFT code and VASP agreed within 0.05 eV on a centre and 1 point on a share nine times in ten, but another choice of orbitals often changes a share by 10 to 60% of itself, and typically moves a centre by 0.1 eV, or by 0.3 for an early metal's d and 0.7 for a metal's p."}, "notes": ["Our DFT code projects the states on free atoms' orbitals, made orthogonal by Löwdin's method, and our own script averages over energy, so counts and shares are approximate.", "A shell's centre is the mean energy of the middle 80% of its filled states, over all its element's atoms, and its marks are the means around their 10% and 90% points. Its count includes its share of the bonds, so a formally empty shell has one too.", "Energies are from the Fermi level, and states are counted down to −12 eV, or −17 for Ba 5p and La 5d. A shell may have gaps between its marks, so its centre is a mean and needn't be a level. Weight in a distant band can pull a mark far out, and the centre too.", "Densities of states are of both spins, and are converged to about 5%, except beside narrow peaks and in dips. Those at the Fermi level are averaged over about 0.1 eV, so beside a steep edge they take in its tail.", "The rest of the states lies in shells that aren't named, such as most elements' outer s, or in no orbital, as between the atoms. Most metals' empty p shells aren't projected on, so their neighbours' counts and shares take in part of that weight.", "The empty d shell of Ba is projected on for the shares, and not for the counts.", "The d shells of Ba and La are wide enough to take in part of the neighbours' states, so their weight in the filled states and at the Fermi level can be too high.", "The f shell of La is empty in the free atom, so its count is mixed in from other states, and its weight in the filled states and at the Fermi level depends much on the projection.", "These states are calculated without spin–orbit coupling, which would split Ba 5p and Ir 5d."], "structure": {"cell": {"a": 4.621, "c": 12.49}, "sites": [["Ba", "2c", 0, 0, 0.1837], ["La", "2d", "1/3", "2/3", 0.4054], ["Ir", "2d", "1/3", "2/3", 0.6631]], "relaxed_in": "r²SCAN+rVV10", "starting_structure": "a calculated one from the Alexandria database"}, "values": {"filled_shells": {"Ba 5p": {"electrons_per_atom": 5.9, "centre_eV": -14.18, "lower_mark_eV": -14.3, "upper_mark_eV": -14.1}, "La 5d": {"electrons_per_atom": 2.3, "centre_eV": -2.46, "lower_mark_eV": -3.6, "upper_mark_eV": -0.4}, "La 4f": {"electrons_per_atom": 0.2, "centre_eV": -2.42, "lower_mark_eV": -3.0, "upper_mark_eV": -1.1}, "Ir 5d": {"electrons_per_atom": 8.2, "centre_eV": -2.47, "lower_mark_eV": -3.1, "upper_mark_eV": -2.0}}, "states_at_the_fermi_level_per_eV_per_atom": 0.63, "mean_states_per_eV_per_atom_in_ranges_from_the_fermi_level": {"−1.5 to 0 eV": 0.44, "−0.3 to 0 eV": 0.67, "0 to 0.3 eV": 0.64, "0 to 1.5 eV": 1.1}, "shares_at_the_fermi_level_percent": {"Ba 5d": 36, "La 5d": 27, "Ir 5d": 8, "La 4f": 2, "the rest": 27}, "states_at_the_fermi_level_per_eV_per_atom_of_its_element": {"Ba 5d": 0.69, "La 5d": 0.51, "La 4f": 0.04, "Ir 5d": 0.14}}, "ground_state": {"method": "r²SCAN+rVV10", "program": "our DFT code", "energy_above_hull_meV_per_atom": 60, "magnetic_order": "none"}, "notes_on_the_results": {"notes": ["Within 1.5 eV of the Fermi level the density of states, per eV and atom and averaged over about 0.1 eV, is highest (1.50) at +1.40 eV. Within 1.5 eV of the Fermi level it is lowest (0.051) at the lower end of that range."]}, "run_times": {"this_property": ["Our DFT code, r²SCAN+rVV10 single point with density of states, 2 runs (6 atoms, 243 k-points, 1,536-point k-mesh for the density of states): 19 to 20 s each on 16 vCPUs (AMD EPYC).", "Of these, the runs added for the analysis of the shells (methods run: r²SCAN+rVV10) used 5.3 vCPU-minutes.", "Of these, the runs added for the analysis of the Fermi level (methods run: r²SCAN+rVV10) used 5.1 vCPU-minutes.", "A calculation may also rest on runs that weren't added for it."]}}